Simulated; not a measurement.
{"formula": "Sc3SI4Br3", "space_group": "P3m1", "property": "effective masses", "method": {"name": "r²SCAN+rVV10 without spin–orbit coupling or phonons, as the bare bands' conductivity masses, averaged over each edge's carriers at 300 K", "program": "The DFT code and BoltzTraP2 26.3.1", "known_error": "In our tests against HSE06 with spin–orbit coupling, r²SCAN's mean masses were 8% off for the electrons of 12 semiconductors and 13% off for the holes of nine, which were mostly too light."}, "notes": ["A carrier's mass is the harmonic mean over directions.", "The distance to the next band is the least at one k-point, among the states within 0.1 eV of the edge.", "Spin–orbit coupling on its heavy atoms can change the masses markedly.", "Spin–orbit coupling splits a degenerate valence top, and can make the holes' density-of-states mass lighter.", "Values are capped at 50 mₑ. A heavier mass is only rough, and the interpolation's noise can make it far too light.", "The remaining notes are on the crystal's structure and ground state.", "The gap of a halide in r²SCAN+rVV10 is typically 25 to 35% too narrow, by our tests.", "With spin–orbit coupling a gap in r²SCAN+rVV10 is usually too narrow, so it needn't be nearer the real one than the gap without."], "structure": {"cell": {"a": 7.929, "c": 6.571}, "sites": [["Sc", "3d", 0.1535, 0.8465, 0], ["S", "1a", 0, 0, 0.2007], ["I", "1b", "1/3", "2/3", 0.7395], ["I", "3d", 0.5017, 0.4983, 0.2445], ["Br", "3d", 0.8405, 0.1595, 0.7609]], "relaxed_in": "r²SCAN+rVV10", "starting_structure": "a calculated one from the Open Quantum Materials Database"}, "values": {"electron_mass_mₑ": 1.9, "electron_masses_by_direction_mₑ": {"in the ab plane": 1.3, "along c": "over 50"}, "electron_density_of_states_mass_mₑ": 5.6, "effective_density_of_conduction_states_at_300_K_per_cm3": 3.3e+20, "conduction_bottom_at": "A", "distance_to_the_next_conduction_band_eV": 0.0, "hole_mass_mₑ": 1.5, "hole_masses_by_direction_mₑ": {"in the ab plane": 1.1, "along c": 5.4}, "hole_density_of_states_mass_mₑ": 2.9, "effective_density_of_valence_states_at_300_K_per_cm3": 1.2e+20, "valence_top_at": "Γ", "distance_to_the_next_valence_band_eV": 0.0}, "ground_state": {"method": "r²SCAN+rVV10", "program": "dft", "energy_above_hull_meV_per_atom": 36, "magnetic_order": "none"}, "notes_on_the_results": {"notes": ["The conduction band comes within 0.02 eV of its bottom at Γ too.", "Electrons, whose edge lies at A: 1.26 mₑ in the ab plane and 150 along c, with a harmonic mean of 1.89. Their band comes within 0.02 eV of that edge at Γ, where the gap counts as direct. Their density-of-states mass, with all bands and valleys, is 5.59 mₑ. Two bands meet at the edge, to within 5 meV.", "Two bands meet at the valence top, to within 5 meV."]}, "run_times": {"this_property": ["r²SCAN+rVV10 single point with band energies (11 atoms, 36 k-points, bands at 27 k-points): 42 s on 4 vCPUs (Intel Xeon).", "r²SCAN+rVV10 single point with band energies, 4 runs (11 atoms, 36 k-points): from 26 s (bands at 136 k-points) to 48 s (bands at 320 k-points) on 16 vCPUs (Intel Xeon), summing to 2.4 min.", "BoltzTraP2, band interpolation and Boltzmann transport (11 atoms, 6 bands, 282 irreducible k-points): 4 s on 4 vCPUs (AMD EPYC).", "Together these used 42 vCPU-minutes."]}}